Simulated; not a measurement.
{"formula": "Ca2In3Sn3", "space_group": "Pmmm", "property": "orbital make-up of the electronic states", "method": {"name": "r²SCAN, with Löwdin's projections of the states", "program": "our DFT code", "known_error": "In our tests on 61 crystals, our DFT code and VASP agreed within 0.05 eV on a centre and 1 point on a share nine times in ten, but another choice of orbitals often changes a share by 10 to 60% of itself, and typically moves a centre by 0.1 eV, or by 0.3 for an early metal's d and 0.7 for a metal's p."}, "notes": ["Our DFT code projects the states on free atoms' orbitals, made orthogonal by Löwdin's method, and our own script averages over energy, so counts and shares are approximate.", "A shell's centre is the mean energy of the middle 80% of its filled states, over all its element's atoms, and its marks are the means around their 10% and 90% points. Its count includes its share of the bonds, so a formally empty shell has one too.", "Energies are from the Fermi level, and states are counted down to −17 eV. A shell may have gaps between its marks, so its centre is a mean and needn't be a level. Weight in a distant band can pull a mark far out, and the centre too.", "Densities of states are of both spins, and are converged to about 5%, except beside narrow peaks and in dips. Those at the Fermi level are averaged over about 0.1 eV, so beside a steep edge they take in its tail.", "The rest of the states lies in shells that aren't named, such as most elements' outer s, or in no orbital, as between the atoms. Most metals' empty p shells aren't projected on, so their neighbours' counts and shares take in part of that weight.", "The empty d shell of Ca is projected on for the shares, and not for the counts.", "The d shell of Ca is wide enough to take in part of the neighbours' states, so its weight at the Fermi level can be too high.", "These states are calculated without spin–orbit coupling, which would split In 5p and Sn 5p.", "The remaining notes are on the crystal's structure and ground state.", "r²SCAN puts grey tin, the reference for Sn, about 0.1 eV per atom too far below white tin, the metal (against the real difference in Mehl et al., arXiv:2010.07168). So a metal's formation energy can be about 0.1 eV too high for each Sn atom, as our fit to measured intermetallics also finds, with a wide scatter. That changes its energy above the hull only where elemental Sn is a competing phase."], "values": {"filled_shells": {"In 5s": {"electrons_per_atom": 1.4, "centre_eV": -5.0, "lower_mark_eV": -8.3, "upper_mark_eV": -1.2}, "In 5p": {"electrons_per_atom": 2.1, "centre_eV": -3.09, "lower_mark_eV": -8.0, "upper_mark_eV": -0.6}, "Sn 5s": {"electrons_per_atom": 1.6, "centre_eV": -6.85, "lower_mark_eV": -9.2, "upper_mark_eV": -2.2}, "Sn 5p": {"electrons_per_atom": 2.8, "centre_eV": -2.59, "lower_mark_eV": -6.5, "upper_mark_eV": -0.6}}, "states_at_the_fermi_level_per_eV_per_atom": 0.48, "mean_states_per_eV_per_atom_in_ranges_from_the_fermi_level": {"−1.5 to 0 eV": 0.47, "−0.3 to 0 eV": 0.45, "0 to 0.3 eV": 0.4, "0 to 1.5 eV": 0.42}, "shares_at_the_fermi_level_percent": {"Sn 5p": 35, "In 5p": 26, "Ca 3d": 18, "In 5s": 10, "Sn 5s": 7, "the rest": 4}, "states_at_the_fermi_level_per_eV_per_atom_of_its_element": {"Ca 3d": 0.35, "In 5s": 0.12, "In 5p": 0.34, "Sn 5s": 0.084, "Sn 5p": 0.45}}, "structure": {"cell": {"a": 4.658, "b": 4.872, "c": 9.24}, "sites": [["Ca", "2q", 0, 0, 0.2513], ["In", "1e", 0, 0.5, 0], ["In", "2t", 0.5, 0.5, 0.2473], ["Sn", "1b", 0.5, 0, 0], ["Sn", "1d", 0.5, 0, 0.5], ["Sn", "1g", 0, 0.5, 0.5]], "relaxed_in": "r²SCAN", "starting_structure": "a calculated one, made by putting other elements into a structure from the Materials Project or the Crystallography Open Database and relaxing it with the learned potential PET-OMat"}, "ground_state": {"method": "r²SCAN", "program": "our DFT code", "energy_above_hull_meV_per_atom": 42, "magnetic_order": "none"}, "notes_on_the_results": {"notes": ["Within 1.5 eV of the Fermi level the density of states, per eV and atom and averaged over about 0.1 eV, is highest (0.52) at the lower end of that range. Within 1.5 eV of the Fermi level it is lowest (0.37) at +1.10 eV."]}, "run_times": {"this_property": ["Our DFT code, r²SCAN single point with density of states, 2 runs (8 atoms, 224 k-points, 1,372-point k-mesh for the density of states): 24 to 25 s each on 16 vCPUs (AMD EPYC).", "Of these, the runs added for the analysis of the shells (methods run: r²SCAN) used 6.4 vCPU-minutes.", "Of these, the runs added for the analysis of the Fermi level (methods run: r²SCAN) used 6.7 vCPU-minutes.", "A calculation may also rest on runs that weren't added for it."]}}